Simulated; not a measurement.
{"formula": "Mg2HfTiRh4", "space_group": "P4/mmm", "property": "Bader charges", "method": {"name": "r²SCAN, with Bader's analysis of the density", "program": "our DFT code", "known_error": "In our tests on over 100 crystals, our DFT code's and VASP's mean charges of an element differed by 0.01 e in the median, and by about 0.3 e at most, in perchlorates, where our DFT code's match a calculation with all the electrons."}, "notes": ["A Bader charge is not an oxidation state: in a salt it's usually smaller, and in an alloy it also counts how the atoms share the space.", "Our own script averages the atoms' charges, and gives any maximum of the density on a bond between two like atoms of a non-metal or metalloid to those atoms.", "Electrons between the atoms, as in an electride, count as an atom's unless the density has a maximum there.", "The values leave out spin–orbit coupling."], "values": {"mean_charges_e": {"Mg": 1.58, "Hf": 1.64, "Ti": 1.51, "Rh": -1.58}, "mean_basin_volumes_Å3": {"Mg": 5.0, "Hf": 12.8, "Ti": 9.6, "Rh": 22.2}}, "structure": {"cell": {"a": 4.407, "c": 6.246}, "sites": [["Mg", "1a", 0, 0, 0], ["Mg", "1d", 0.5, 0.5, 0.5], ["Hf", "1b", 0, 0, 0.5], ["Ti", "1c", 0.5, 0.5, 0], ["Rh", "4i", 0, 0.5, 0.2424]], "relaxed_in": "r²SCAN", "starting_structure": "a calculated one from the Open Quantum Materials Database"}, "ground_state": {"method": "r²SCAN", "program": "our DFT code", "energy_above_hull_meV_per_atom": 11, "magnetic_order": "none"}, "run_times": {"this_property": ["Our DFT code, r²SCAN single point with Bader charges (8 atoms, 720 k-points): 18 s on 4 vCPUs (AMD EPYC)."]}}